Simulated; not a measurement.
{"film": "Ni2Si", "face": "δ-Ni₂Si(100)", "precursor": "Ni(CH2CHCH2)2", "co_reactants": ["SiCl4", "H2"], "about": "A calculated cycle of thermal atomic layer deposition (ALD), in growth on one face of the film itself, so it says nothing of nucleation on another material. Its values are calculated, and use a measurement only where they say so. The precursor and the process may never have been tried, and volatility wasn't calculated. * marks an adsorbed species, (g) a gas and (s) a solid. Formulas show which atoms are joined, and no multiple bonds.", "caveat": "In rev-vdW-DF2's tests of this slab with Cl, CO and an adatom, a finer k-mesh than the energies' moved an energy of adsorption by up to 0.007 eV (0.5%), a wider cell (where the site was the same) by 0.009 eV (0.7%), and more held layers by 0.07 eV (5.0%), where the percentages are of those energies' mean size. The film is taken to be this form of the crystal, though it may grow in another, or be amorphous.", "series": ["Thermal ALD on δ-Ni₂Si(100) with SiCl4 and then H2, in which the metal's precursor changes", "Thermal ALD on δ-Ni₂Si(100) from Ni(CH2CHCH2)2, in which the co-reactant changes", "Thermal ALD from Ni(CH2CHCH2)2 and SiCl4 and then H2, in which the film or its face changes"], "conditions": "Ni(CH2CHCH2)2 at 10 Pa for 2 s, then SiCl4 at 100 Pa for 10 s, then H2 at 100 Pa for 10 s, each followed by 5 s in vacuum.", "method": {"slab": "The slab was cut from the crystal at rev-vdW-DF2's lattice (a = 5.016, b = 3.715, c = 7.040 Å), and is 6.9 Å thick, with its lowest 44% of atoms held and Ni outermost. In rev-vdW-DF2 it had the lowest surface energy, by only 1 to 3%, of 57 endings of 9 low-index faces that aren't polar, each in its smallest cell, at chemical potentials midway between those of the film's equilibria with its two neighbouring solids.", "dft": "Plane-wave PAW DFT in our DFT code. Each adsorbed fragment and each step was calculated alone on a slab about 11 to 14 Å wide. Learned potentials proposed poses and paths, and rev-vdW-DF2 gave the structures and the adsorbates' harmonic vibrations. r²SCAN+rVV10, optB88-vdW and RPBE are single points on those. optB88-vdW is close kin to rev-vdW-DF2, so their agreement shows little. RPBE has no dispersion, and can leave a molecule unbound on those structures, which acts as a false barrier to its landing, so its kinetics means little for bulky precursors.", "network": "The steps were listed by rule: the loss of each ligand, the scissions of small fragments, chosen transfers of H and of ligands, and the ways to volatile products. A step outside that list may be faster. A metal complex or silane that any of our cycles doses is taken only in the pose in which it lands, even where a step makes it on the face. Some have a form that is lower by 0.2 to about 2 eV, so such a step can be far too slow. A larger ligand breaks down only by the one or two routes that a rough search with the learned potential PET-MAD found easiest, and takes H in one order. That choice matters: for one Ru precursor, adding other cycles' carbon fragments cut the growth 7 to 600 times, and the precursor's own deposition thousands of times.", "rates": "Harmonic transition-state theory, on the adsorbates' own modes less a saddle's lowest, with those under 50 cm⁻¹ raised to that, and ideal gases with their full entropy. There's no tunnelling, and equivalent paths count once. Diffusion and a molecule's landing in its adsorbed state are assumed to have no barrier. An atom joins or leaves a solid, with no barrier, as a bare adatom. On a flat face a lone one usually lies well above the solid, so the last ligand may leave more easily at a real step or island. A metal atom can also do so with one of the face's O, as at a kink, and in a further run with one halogen. Either can give etching, which may or may not be real. Where DFT's layers of a compound film's own elements, or of Al or Zn, gather into islands, atoms also pass straight between those and the solids, which can speed etching as well as growth, though a step's values are a lone adatom's. Other atoms first have to leave theirs.", "simulation": "Our own mean-field rate equations, with 15 sites a nm² and nothing fitted to measurements, ran from the clean face for up to 100 cycles. Residues can go on building up for thousands, so even a growth that isn't marked as still changing may later fall, or stop. By-products never return, one with a metal, Si or B but no C or H leaves no faster than its vapour pressure in that functional allows (where it isn't also a reactant, and the calculated solids and 100 Pa of O2 can make it up; RPBE's is often many powers of ten above the others', and can give false etching), and the face keeps its structure. In a cycle, residues stay on top and block the face, and a solid that their chemical potentials favour is only noted. The precursor was also run by itself, on the steps that all its cycles on this face share, and once more with its metal's carbides, nitrides, oxides and phosphides free to grow and one atomic layer of the film within reach. Any carbon of its own can also become graphite, with no barrier, in a third such run, and in no other. In those three its own O, and its N except on a nitride, are crowded as its other fragments are. No other solid has a surface of its own, so the model can miss the growth of an oxide that ends a real window. The cycles ended sooner only where they repeated exactly, or were very slow to integrate. Any others are marked as still changing if their deposit varied by over 5% plus 0.005 atoms a nm² in the last 30, unless they swing. A swing's mean can depend on the time steps. The metal and each calculated compound of the film's two elements can grow, with no barrier to nucleation or to mixing, though a bare metal atom reaches a compound only through its pure solid, and one atomic layer of the earlier film can react in each cycle, or in the whole of a reactant's run by itself. Many windows rest on that depth. Si or B that nothing takes up stays adsorbed, so its dose limits itself by assumption. Bare foreign adatoms that are under 1e-20 a site name no solid, unless the face also holds islands of them, or bare carbon chains.", "crowding": "A fragment's binding weakens as in DFT's layers of it, or of one with the same two or more atoms other than H, and steeply beyond the densest, which a small cell can make too sharp for a large ligand. Any other, and NH3, is raised by the layer's spreading pressure times its van der Waals footprint, and if it's volatile by at most its binding. Any attraction in DFT's layers is left out, unless single atoms gather into islands. A gas with a calculated vapour pressure counts as volatile above 1e-4 Pa, a sharp switch that can itself start or stop the growth. Only this cycle's own layers lend their curves, so another cycle on this face may crowd the same fragment differently. A molecule that may lie on top of the layer takes almost no room, so one that evaporates slowly can pile up past a layer. A metal complex's saddle is raised as its reactants are, and any other by the mean of its two sides. There are no hydrogen bonds between unlike species, so NH3 and H2O are hindered too much. In 5678 of our rev-vdW-DF2 calculations of a fragment or a saddle in a layer of another, made after this rule was chosen, the mean rise was 0.52 eV, and 0.80 eV by this rule, whose mean error was 0.50 eV (77% of the rises' mean size). 40% of those layers were of O, CO, Cl or F, and 75% on pure metals. A full layer can jam, since a step's products need their whole size in it, which can give a false lack of growth. Growth can be very sensitive to those sizes: making one residue 7% smaller cut one cycle's a hundredfold, and giving fragments that differ only in H their own sizes, in place of one, moved some onsets by over 200 K, in several functionals alike. The model also assumes that H crowds only H, that bare metal atoms crowd only each other, that a co-reactant's own O, N, halogen, Si, B, Al or Zn species crowd only each other (but for O beside a halide or oxide precursor), and that all the rest crowd each other. In DFT's layers those groups do crowd each other. The assumption stands in for a real layer's defects and for reactions on top of it, so the groups' amounts can add up to more than a real face holds. One further run has a single group. Where a layer was calculated in two cells, and its lone fragment binds more strongly in the wider one than in the narrower, that gain is left out, as is any smaller repulsion."}, "checks_against_measurements": ["This model missed our pass mark against published processes (70% of each outcome right, and temperatures within 50 K, better than guessing their median and 75% in order). So did an earlier version, whose cases guided its changes. It ran at its own doses, on flat faces, and is fitted to no case, but wasn't built blind to any. Growth counted, self-limited or not, at any temperature that the paper tried, unless one foreign solid stayed favoured. The figures are rev-vdW-DF2's. Its new cases are too few for a pass. Of 6 processes that grew the metal, it grew it in 3, but all of those are just old cases with one more dose. In 6 that grew an oxide or a nitride, it grew no metal, but nothing else either. For 7 precursors, its temperatures of decomposition were a mean 219 K from the published ones (42% of the absolute temperature; +162 K with its sign), or 120 K (23%; +40 K) if their carbon can become graphite, against 85 K for guessing their median. Many of the published ones are only upper bounds, and one is disputed. On the old cases, which are no test of the changes, it grew the metal in 19 of the 24 that did (RPBE in 4, and rev-vdW-DF2 in 2 if every adsorbate crowds every other), and wrongly in 3 of the 11 that didn't. It was off by 78 K (16%; +58 K) in 18 lowest reported temperatures of growth, against 47 K for guessing, and by 267 K (50%; +255 K) in 8 of decomposition, or 126 K (24%; +37 K) with graphite, against 86 K. Temperatures outside 50 to 650 °C count as those ends, and without graphite 9 of the 15 precursors didn't decompose below 650 °C. Most of the processes that grew the metal burn the ligands of Ru, Rh or Ir, and none confirms the model's growth from a chloride, or of a silicide or an aluminide.", "Against the tabulated enthalpies of 26 whole reactions of 12 precursors (halides, carbonyls and RuO₄), for each molecule of precursor, the mean absolute error was 1.57 eV (47% of the mean size) in rev-vdW-DF2, 1.59 (47%) in r²SCAN+rVV10, 1.94 (57%) in optB88-vdW and 1.76 (52%) in RPBE. Every one was too far uphill in every method, so the methods' spread doesn't show this error. VASP repeated three of them in all but RPBE, and was a further 0.05 to 0.36 eV uphill (2% to 13% of the error). In rev-vdW-DF2, 93 differences between them of over 0.3 eV (5.1 on average) were 15% off, and 95% had the right sign. So rev-vdW-DF2 missed our pass mark (0.5 eV and 15%). For 3 that burn two precursors' ligands, the mean absolute error was 5.53 eV (8.9% of the mean size) in rev-vdW-DF2, 4.46 (7.1%) in r²SCAN+rVV10, 5.67 (9.1%) in optB88-vdW and 4.88 (7.8%) in RPBE. So rev-vdW-DF2 missed our pass mark (the same).", "Against 15 barriers of small molecules on Ru, Rh, Ir and NiAl, derived from measurements (three are those of functionals that match molecular beams, one of them RPBE), the mean absolute error was 0.41 eV (46% of the mean size) in rev-vdW-DF2, 0.50 (55%) in r²SCAN+rVV10, 0.35 (39%) in optB88-vdW and 0.16 (18%) in RPBE. On average rev-vdW-DF2 put the 7 from the gas 0.56 eV (77%) too low, the 5 splittings on the surface 0.29 eV (31%) too low and the 3 recombinations 0.28 eV (22%) too high. In rev-vdW-DF2, 29 differences between them of over 0.2 eV (0.87 on average) were 58% off, and 86% had the right sign. So rev-vdW-DF2 missed our pass mark (0.2 eV and 25%, with differences under 50% off and 85% right in sign). RPBE met it. Trends between faces are barely tested. No measured case had a halogen, a precursor or a large ligand, or was on Mo or a silicide.", "Against 9 binding energies of H, O and small molecules on Ru, Rh and Ir, derived from measurements, the mean absolute error was 0.33 eV (29% of the mean size) in rev-vdW-DF2, 0.49 (43%) in r²SCAN+rVV10, 0.33 (29%) in optB88-vdW and 0.29 (25%) in RPBE. In rev-vdW-DF2, all of them were too strong. RPBE's error is mostly that of NH₃ and two alkanes, which it binds too weakly or not at all. In rev-vdW-DF2, 7 differences between them of over 0.2 eV (0.61 on average) were 25% off, and 100% had the right sign. So rev-vdW-DF2 missed our pass mark (0.2 eV and 25%, with differences under 50% off and 85% right in sign). Trends between faces are barely tested. No measured case had a halogen, a precursor or a large ligand, or was on Mo or a compound."], "this_network": {"fragments": 58, "steps": {"with a saddle": 85, "dropped, since a fragment of theirs falls apart by itself": 1}, "layers": 13}, "how_steps_are_given": "Each functional's list is the reaction energy and the barrier (electronic, in eV), and log10 of the rate constant per second at 200, 300 and 400 °C. All are for the bare face, and count from reactants that lie apart, so crowding changes them. A rate is the constant times each reactant's coverage, and a landing's is for one site at its dose's pressure. The bonds and the prefactor are rev-vdW-DF2's, and the prefactor goes with the electronic barrier at 300 °C. The lists of fastest steps rank only scissions, chosen transfers and desorption, and not additions or most other reverse steps, which may be faster.", "cycle": {"simulation": "rev-vdW-DF2's at 125 °C", "outcome": "self-limited growth, off the film's composition", "its last cycle's balance for each Ni atom, to two figures, without traces but with side reactions, which an endless supply of gas can make huge": "Ni(CH2CHCH2)2(g) + 1.3 H2(g) → 0.022 Ni3Si(s) + 0.88 Ni(s) + 0.19 CH3CH2CH3(g) + 1.7 CH3CHCH2(g) + 0.056 C2H6(g) + 0.17 HCl(g)", "route": "One closed route along that cycle's net flows, for one unit of Ni. Others run beside it, so its net reaction needn't be the balance. On balance this route takes up no SiCl4.", "net": {"reaction": "Ni(CH2CHCH2)2(g) + H2(g) → Ni(s) + 2 CH3CHCH2(g)", "electronic energy, and free energy at 200, 300 and 400 °C with each gas at 1 bar, in eV": {"rev-vdW-DF2": [-1.65, -1.72, -1.77, -1.82], "r²SCAN+rVV10": [-1.73, -1.8, -1.85, -1.9], "optB88-vdW": [-1.66, -1.73, -1.79, -1.83], "RPBE": [-1.68, -1.75, -1.8, -1.85]}, "agreement": "The functionals agree on the sign at 300 °C, where they differ by up to 0.08 eV, or 4% of its mean size.", "by_other_methods": {"about": "Enthalpy at 298 K, partly from measurement. The gases and the solid's free atoms are in each method, in Gaussians, with rev-vdW-DF2's vibrations. The atoms condense by their elements' measured enthalpies of sublimation (CRC Handbook, 2000), and a compound forms from its elements in rev-vdW-DF2. It has no spin–orbit coupling, whose lowering of a heavy atom would put deposition further downhill. No rate or simulation uses it. Against the tabulated enthalpies of 12 reductions of gaseous halides and oxides by H₂, the mean absolute error was 0.46 eV (20% of the mean size) in ωB97M-V, 0.55 (23%) in ωB97M(2) and 0.35 (15%) in CCSD(T). So ωB97M-V missed our pass mark (0.5 eV and 15%). On the 26 reactions by which the slabs' methods were checked, the mean absolute error was 0.72 eV (21% of the mean size) in ωB97M-V, 0.85 (25%) in ωB97M(2) and 0.32 (9.4%) in CCSD(T). On the 3 that burn ligands, the mean absolute error was 1.68 eV (2.7% of the mean size) in ωB97M-V, 1.68 (2.7%) in ωB97M(2) and 0.32 (2.1%) in CCSD(T) (on the 1 that gave a value). No scored case had Rh or Ir. The double hybrid ωB97M(2) can break down on Ni and Co complexes: it gives 4.0 eV for Ni(CO)4 → Ni + 4 CO, over twice CCSD(T)'s 1.9. No scored case had Co.", "enthalpy_at_25_°C_eV": {"CCSD(T)": -1.4, "ωB97M-V": -2.3, "ωB97M(2)": -0.5}}}, "doses": [{"dose": "Ni(CH2CHCH2)2", "sum": "Ni(CH2CHCH2)2(g) → Ni(CH2CHCH)* + CH3CHCH2(g)", "steps": [{"step": "Ni(CH2CHCH2)2(g) → Ni(CH2CHCH2)2*", "rev-vdW-DF2": [-3.05, 0.0, 3.8, 3.8, 3.8], "r²SCAN+rVV10": [-3.36, 0.0, 3.8, 3.8, 3.8], "optB88-vdW": [-2.93, 0.0, 3.8, 3.8, 3.8], "RPBE": [-1.37, 0.0, 3.8, 3.8, 3.8]}, {"step": "Ni(CH2CHCH2)2* → Ni(CH2CHCH2)(CH2CHCH)* + H*", "rev-vdW-DF2": [0.28, 0.75, 6.2, 7.4, 8.2], "r²SCAN+rVV10": [0.25, 0.75, 6.2, 7.4, 8.2], "optB88-vdW": [0.36, 0.83, 5.4, 6.7, 7.7], "RPBE": [0.33, 0.82, 5.5, 6.8, 7.7], "bonds_at_the_saddle": "C–H 1.81 Å", "log10_prefactor": 14.0}, {"step": "Ni(CH2CHCH2)(CH2CHCH)* → Ni(CH2CHCH2)* + CH2CHCH*", "rev-vdW-DF2": [0.01, 0.41, 8.1, 8.9, 9.5], "r²SCAN+rVV10": [-0.09, 0.43, 7.9, 8.7, 9.3], "optB88-vdW": [0.0, 0.37, 8.5, 9.3, 9.8], "RPBE": [-0.08, 0.42, 8.0, 8.8, 9.4], "bonds_at_the_saddle": "Ni–C 3.27 Å", "log10_prefactor": 12.5}, {"step": "Ni(CH2CHCH2)* → Ni* + CH2CHCH2*", "rev-vdW-DF2": [0.02, 0.28, 10.0, 10.5, 10.9], "r²SCAN+rVV10": [0.21, 0.4, 8.8, 9.5, 10.0], "optB88-vdW": [-0.09, 0.2, 10.9, 11.3, 11.5], "RPBE": [-0.12, 0.23, 10.6, 11.0, 11.3], "bonds_at_the_saddle": "Ni–C 2.62 Å", "log10_prefactor": 13.0}, {"step": "CH2CHCH2* + H* → CH3CHCH2*", "rev-vdW-DF2": [-0.22, 0.45, 8.0, 8.8, 9.4], "r²SCAN+rVV10": [-0.21, 0.44, 8.2, 9.0, 9.6], "optB88-vdW": [-0.3, 0.48, 7.7, 8.6, 9.2], "RPBE": [-0.34, 0.48, 7.7, 8.6, 9.2], "bonds_at_the_saddle": "C–H 1.58 Å", "log10_prefactor": 12.8}, {"step": "CH3CHCH2* → CH3CHCH2(g)", "rev-vdW-DF2": [1.38, 1.38, 3.0, 5.4, 7.0], "r²SCAN+rVV10": [1.55, 1.55, 1.2, 3.9, 5.8], "optB88-vdW": [1.37, 1.37, 3.1, 5.5, 7.1], "RPBE": [0.62, 0.62, 11.1, 12.1, 12.7], "log10_prefactor": 17.5}, {"step": "Ni* + CH2CHCH* → Ni(CH2CHCH)*", "rev-vdW-DF2": [-0.13, 0.28, 10.5, 10.9, 11.3], "r²SCAN+rVV10": [-0.24, 0.3, 10.3, 10.8, 11.1], "optB88-vdW": [-0.01, 0.35, 9.8, 10.3, 10.7], "RPBE": [-0.03, 0.34, 9.9, 10.5, 10.8], "bonds_at_the_saddle": "Ni–C 2.71 Å", "log10_prefactor": 13.4}]}, {"dose": "H2", "sum": "Ni(CH2CHCH)* + H2(g) → Ni(s) + CH3CHCH2(g)", "steps": [{"step": "H2(g) → H2*", "rev-vdW-DF2": [-0.58, 0.0, 5.8, 5.7, 5.7], "r²SCAN+rVV10": [-0.73, 0.0, 5.8, 5.7, 5.7], "optB88-vdW": [-0.52, 0.0, 5.8, 5.7, 5.7], "RPBE": [-0.37, 0.0, 5.8, 5.7, 5.7]}, {"step": "H2* → 2 H*", "rev-vdW-DF2": [0.04, 0.44, 9.3, 10.0, 10.5], "r²SCAN+rVV10": [0.05, 0.41, 9.6, 10.2, 10.7], "optB88-vdW": [0.09, 0.48, 8.9, 9.6, 10.2], "RPBE": [0.01, 0.48, 8.9, 9.7, 10.2], "bonds_at_the_saddle": "H–H 1.59 Å", "log10_prefactor": 13.9}, {"step": "Ni(CH2CHCH)* + H* → Ni(CH2CHCH2)*", "rev-vdW-DF2": [-0.53, 0.24, 10.1, 10.6, 11.0], "r²SCAN+rVV10": [-0.52, 0.26, 9.9, 10.4, 10.8], "optB88-vdW": [-0.61, 0.25, 10.1, 10.6, 10.9], "RPBE": [-0.59, 0.28, 9.8, 10.3, 10.7], "bonds_at_the_saddle": "C–H 1.80 Å", "log10_prefactor": 12.7}, {"step": "Ni(CH2CHCH2)* + H* → Ni* + CH3CHCH2*", "note": "Its top is the highest of several saddles.", "rev-vdW-DF2": [-0.2, 0.44, 8.1, 9.0, 9.6], "r²SCAN+rVV10": [0.0, 0.43, 8.3, 9.1, 9.7], "optB88-vdW": [-0.39, 0.49, 7.7, 8.6, 9.2], "RPBE": [-0.45, 0.47, 7.8, 8.7, 9.3], "bonds_at_the_saddle": "Ni–C 2.01 Å, C–H 1.52 Å", "log10_prefactor": 12.9}, {"step": "CH3CHCH2* → CH3CHCH2(g)", "values": "as above"}, {"step": "Ni* → Ni(s)", "reaction_energy_eV": {"rev-vdW-DF2": -0.06, "r²SCAN+rVV10": -0.2, "optB88-vdW": -0.02, "RPBE": 0.08}}]}]}, "competing_reactions": {"fastest_steps_of_each_reactant_and_ligand": {"Ni(CH2CHCH2)2*": [{"step": "Ni(CH2CHCH2)2* → Ni(CH2CHCH2)* + CH2CHCH2*", "rev-vdW-DF2": [-0.34, 0.34, 9.6, 10.2, 10.6], "r²SCAN+rVV10": [-0.39, 0.33, 9.6, 10.2, 10.7], "optB88-vdW": [-0.33, 0.35, 9.4, 10.1, 10.5], "RPBE": [-0.48, 0.32, 9.8, 10.4, 10.8], "bonds_at_the_saddle": "Ni–C 2.66 Å", "log10_prefactor": 13.1}, {"step": "Ni(CH2CHCH2)2* → Ni(CH2CHCH2)(CH2CHCH)* + H*", "values": "as above"}, {"step": "Ni(CH2CHCH2)2* + H* → Ni(CH2CHCH2)* + CH3CHCH2*", "rev-vdW-DF2": [-0.56, 0.81, 4.2, 5.7, 6.8], "r²SCAN+rVV10": [-0.59, 0.91, 3.2, 4.8, 6.0], "optB88-vdW": [-0.64, 0.78, 4.5, 6.0, 7.0], "RPBE": [-0.82, 0.84, 3.8, 5.4, 6.5], "bonds_at_the_saddle": "Ni–C 2.14 Å, C–H 1.65 Å", "log10_prefactor": 12.8}, {"step": "Ni(CH2CHCH2)2* → Ni(CH2CHCH2)2(g)", "rev-vdW-DF2": [3.05, 3.05, -14.1, -8.5, -4.6], "r²SCAN+rVV10": [3.36, 3.36, -17.5, -11.3, -7.0], "optB88-vdW": [2.93, 2.93, -12.8, -7.4, -3.7], "RPBE": [1.37, 1.37, 3.8, 6.3, 8.0], "log10_prefactor": 18.3}], "SiCl4*": [{"step": "SiCl4* → SiCl3* + Cl*", "rev-vdW-DF2": [-1.15, 0.4, 8.4, 9.1, 9.6], "r²SCAN+rVV10": [-1.18, 0.45, 7.9, 8.7, 9.3], "optB88-vdW": [-1.1, 0.44, 8.0, 8.8, 9.3], "RPBE": [-1.02, 0.5, 7.3, 8.2, 8.8], "bonds_at_the_saddle": "Si–Cl 2.08 Å", "log10_prefactor": 12.6}, {"step": "SiCl4* → SiCl4(g)", "rev-vdW-DF2": [0.95, 0.95, 6.8, 8.4, 9.4], "r²SCAN+rVV10": [1.14, 1.14, 4.7, 6.6, 8.0], "optB88-vdW": [0.99, 0.99, 6.4, 8.0, 9.1], "RPBE": [-0.09, 0.0, 13.0, 13.1, 13.1], "log10_prefactor": 16.7}], "H2*": [{"step": "H2* → 2 H*", "values": "as above"}, {"step": "H2* → H2(g)", "rev-vdW-DF2": [0.58, 0.58, 9.0, 9.9, 10.6], "r²SCAN+rVV10": [0.73, 0.73, 7.4, 8.6, 9.5], "optB88-vdW": [0.52, 0.52, 9.7, 10.5, 11.1], "RPBE": [0.37, 0.37, 11.2, 11.7, 12.1], "log10_prefactor": 15.0}], "CH2CHCH2*": [{"step": "CH2CHCH2* → CH2CHCH* + H*", "rev-vdW-DF2": [0.63, 0.92, 4.5, 5.9, 7.0], "r²SCAN+rVV10": [0.54, 0.92, 4.5, 5.9, 7.0], "optB88-vdW": [0.7, 0.98, 3.8, 5.3, 6.5], "RPBE": [0.73, 1.1, 2.5, 4.3, 5.6], "bonds_at_the_saddle": "C–H 1.99 Å", "log10_prefactor": 14.0}, {"step": "CH2CHCH2* → CH2CCH2* + H*", "rev-vdW-DF2": [0.74, 1.2, 1.6, 3.5, 4.9], "r²SCAN+rVV10": [0.72, 1.16, 2.0, 3.9, 5.2], "optB88-vdW": [0.85, 1.36, -0.1, 2.1, 3.7], "RPBE": [0.84, 1.43, -0.9, 1.5, 3.1], "bonds_at_the_saddle": "C–H 1.89 Å", "log10_prefactor": 14.1}, {"step": "CH2CHCH2* → CH2CH* + CH2*", "rev-vdW-DF2": [0.84, 1.21, 0.1, 2.2, 3.8], "r²SCAN+rVV10": [0.72, 1.18, 0.4, 2.5, 4.0], "optB88-vdW": [0.83, 1.28, -0.6, 1.6, 3.3], "RPBE": [0.9, 1.32, -1.1, 1.3, 2.9], "bonds_at_the_saddle": "C–C 2.10 Å", "log10_prefactor": 12.9}]}, "the_precursor_alone": {"about": "One dose and purge of the precursor on the clean face at 400 °C, in rev-vdW-DF2's simulation.", "gases_given_off_less_taken_up_per_nm2": {"CH2CCH2(g)": 200000, "Ni(CH2CHCH2)2(g)": -170000, "CH3CHCH2(g)": 150000, "H2(g)": 25000, "C2H2(g)": 520, "C2H4(g)": 26, "CH4(g)": 13}, "left_on_each_nm2": {"Ni*": 3.9, "C2*": 3.6}, "one_of_its_routes": "Ni(CH2CHCH2)2(g) → Ni(s) + CH3CHCH2(g) + CH2CCH2(g)", "steps": [{"step": "Ni(CH2CHCH2)2(g) → Ni(CH2CHCH2)2*", "values": "as above"}, {"step": "Ni(CH2CHCH2)2* → Ni(CH2CHCH2)* + CH2CHCH2*", "values": "as above"}, {"step": "CH2CHCH2* → CH2CCH2* + H*", "values": "as above"}, {"step": "Ni(CH2CHCH2)* + H* → Ni* + CH3CHCH2*", "values": "as above"}, {"step": "CH3CHCH2* → CH3CHCH2(g)", "values": "as above"}, {"step": "CH2CCH2* → CH2CCH2(g)", "rev-vdW-DF2": [1.75, 1.75, -0.7, 2.4, 4.6], "r²SCAN+rVV10": [1.97, 1.97, -3.0, 0.5, 2.9], "optB88-vdW": [1.63, 1.63, 0.6, 3.5, 5.5], "RPBE": [0.88, 0.88, 8.6, 10.1, 11.1], "log10_prefactor": 17.8}, {"step": "Ni* → Ni(s)", "values": "as above"}]}, "by_thermodynamics": {"about": "Each reactant's most favourable overall reaction by itself or with the film, whatever its rate, among the calculated solids and this network's gases, by rev-vdW-DF2's free energy at 300 °C.", "Ni(CH2CHCH2)2": {"reaction": "12/7 Ni2Si(s) + Ni(CH2CHCH2)2(g) → 1/7 Ni31Si12(s) + 7/2 C(s) + 5/2 CH4(g)", "electronic energy, and free energy at 200, 300 and 400 °C with each gas at 1 bar, in eV": {"rev-vdW-DF2": [-4.05, -4.83, -4.98, -5.12], "r²SCAN+rVV10": [-4.15, -4.93, -5.08, -5.22], "optB88-vdW": [-4.08, -4.86, -5.01, -5.15], "RPBE": [-3.46, -4.24, -4.39, -4.53]}, "agreement": "The functionals agree on the sign at 300 °C, where they differ by up to 0.69 eV, or 14% of its mean size."}, "SiCl4": "none", "H2": "none"}, "decomposition_in_the_gas": {"method": "Single points in Gaussian bases in our DFT code, on PBE0-D3(BJ) structures, for the single steps that a search with the learned potential OrbMol-v2 found likeliest. Saddles have transition-state theory's rates, and bonds that break without one a ceiling, from rejoining at every collision. The rates are for 10 Pa of the vapour in 100 Pa of N2, and are forward ones alone, so less is lost where the products rejoin. Surfaces, chains and routes of several steps aren't counted, and can be far faster. Against 5 measured rates of silanes' and aluminium alkyls' eliminations at high pressure, the rates were off by a mean factor of 18.1 in ωB97M-V, 19.8 in PBE0-D3(BJ) and 86.0 in r²SCAN-D4. As free-energy barriers, in ωB97M-V, 8 differences between them of over 0.2 eV (0.68 on average) were 29% off, and 100% had the right sign. So ωB97M-V missed our pass mark (tenfold, with differences under 50% off and 85% right in sign). No transition metal's rate was checked, nor the slowing at low pressure. These rates aren't in the simulation.", "Ni(CH2CHCH2)2": {"fastest_at_400_°C": "Ni(CH2CHCH2)2 → Ni + CH2CHCH2CH2CHCH2", "doubts": ["Some of these results are doubtful; see the notes after them."], "log10 of a ceiling on the calculated channels' forward rate per second at 200, 300 and 400 °C": {"ωB97M-V": [-9.1, -4.5, -1.2], "PBE0-D3(BJ)": [-11.0, -6.0, -2.5], "r²SCAN-D4": [-18.6, -11.8, -7.0], "ωB97M(2)": [-25.7, -17.7, -12.1], "CCSD(T)": [-18.4, -12.1, -7.7]}, "notes_on_the_results": {"doubts": ["The fastest channel, Ni(CH2CHCH2)2 → Ni + CH2CHCH2CH2CHCH2, needs a change of spin, so its real rate may be lower by many powers of ten.", "ωB97M-V's energy of Ni(CH2CHCH2)2 → Ni + CH2CHCH2CH2CHCH2 is 84 kJ/mol below CCSD(T)'s 334 (both electronic), so the main value is unsure.", "The energy of Ni(CH2CHCH2)2 → Ni + CH2CHCH2CH2CHCH2 by ωB97M(2) lies 66 kJ/mol outside the other functionals' 250 to 357 (all electronic). Either side may be wrong."]}}, "SiCl4": {"fastest_at_400_°C": "SiCl4 → SiCl3 + Cl", "log10 of a ceiling on the calculated channels' forward rate per second at 200, 300 and 400 °C": {"ωB97M-V": [-33.7, -25.2, -19.3], "PBE0-D3(BJ)": [-31.8, -23.6, -18.0], "r²SCAN-D4": [-31.6, -23.5, -17.9], "ωB97M(2)": [-33.3, -24.9, -19.1], "CCSD(T)": [-32.7, -24.4, -18.6]}}, "H2": {"fastest_at_400_°C": "H2 → 2 H", "log10 of a ceiling on the calculated channels' forward rate per second at 200, 300 and 400 °C": {"ωB97M-V": [-39.8, -31.6, -25.8], "PBE0-D3(BJ)": [-38.0, -30.1, -24.5], "r²SCAN-D4": [-39.4, -31.3, -25.6], "ωB97M(2)": [-39.8, -31.6, -25.8], "CCSD(T)": [-40.2, -31.9, -26.1]}}}}, "simulated_growth": {"about": "Simulated every 25 °C. Growth is the metal's atoms a nm² in the last cycle, and counts from 0.15. It's unlimited, as in chemical vapour deposition, if it's over 30 or if a dose of the precursor by itself still deposits over a quarter as much after 200 to 1,900 s of it, on the shared steps, which lack any traps or routes that this cycle's add. That deposit may then still be changing, by tenfold or more. What one reactant deposits otherwise is named at about that share, and etching is a net loss of the metal. Such rates assume an endless supply of gas. Self-limited growth needn't be saturated, since the cycle may clear the residues that stop a reactant by itself. A window is where growth is self-limited, the metal's share of the deposit is within 9 at.% of the film's, the precursor doesn't go on depositing with its residues, and no foreign solid is named. One is named only if it's favoured at the end of every dose (in unlimited growth, of the precursor's), among the elements and the incomplete set of compounds, nearly all binary, that were calculated. The face also has to hold over one atom a nm² of each of its foreign elements, even if only in whole ligands, so a solid may be favoured within a window too. Of several, the one that gains most for each of its atoms is named, though another may be more stable. Wherever growth passed those tests as self-limited, up to five cycles were also run with the precursor's dose 100 times as long, and likewise with that of any co-reactant with Al or Zn. The precursor's part of a deposit is its metal, and that co-reactant's is all the rest. Unless that part was then under 4.5 atoms a nm², or under 7.5 times the usual growth, whole runs followed with the dose 10 and 100 times as long, and one that swings gives its mean. A rise from one length to the next is steep if each usual dose's length adds over 0.15 atoms a nm², and over a quarter of the usual growth. Growth doesn't count as self-limited where that part passes 45 atoms a nm² (80 for the precursor on a metal, with a co-reactant of Si or B, or with one of Al or Zn where the precursor alone deposits under 0.15) with or after a steep rise, even if it then levels off. Where the hundredfold dose gave under 45, but over 13.5 and over 22.5 times the usual growth, a dose 1,000 times as long was run too, which counts only if its own rise is steep. All those runs start from the clean face, which a longer dose can poison sooner, so a rise can be missed. The amounts are given up to 400 °C, and not for the further runs. All four functionals put every checked deposition from a halide, a carbonyl or RuO4 too far uphill, by about half of its enthalpy's mean size, so a lack of growth, or etching, may be false even where they agree.", "doubt": "Any metal from the precursor by itself grows at this compound face's rates, though it would soon cover the face, so such growth may be false. At 200 °C in optB88-vdW the deposit rises in step with the precursor's dose, though the precursor alone deposits almost nothing. That run has only the shared steps, and may crowd the precursor's own O, N or Si differently, so either result may be false. As the precursor lands, a ligand already lets go of much of its hold on the metal, so its binding includes that, and its first barriers aren't those of the whole molecule. Whether a search finds such a form is partly chance, and can make similar precursors' binding differ by over 2 eV. The precursor's carbon has no sink in the model's main runs, so any that stays shuts the face, and limits the growth by assumption. A lack of deposition by the precursor alone, or a window's upper end, is therefore no sign that it's stable. In the other limit, if its carbon can also become graphite with no barrier, which may be too easy, the precursor alone first goes on depositing at 125 °C in rev-vdW-DF2. Only bare C atoms and chains become graphite, so any other fragments can jam the face, and delay that by over 100 K. Growth counts as self-limited at 150 to 175 °C in optB88-vdW, though it's unlimited at a lower temperature. Only thresholds tell the two apart, so it may still rise in step with the dose.", "rev-vdW-DF2": {"outcomes": {"50 to 175 °C": "self-limited growth, off the film's composition", "200 to 225 °C": "unlimited growth, off the film's composition, with solid C favoured; the precursor by itself deposits more if its residues can form Ni3C (which is unstable to its elements at 300 °C, and so stands for an impure film)", "250 to 650 °C": "unlimited growth, off the film's composition, with solid C favoured"}, "°C": [100, 150, 200, 250, 300, 350, 400], "Ni in a cycle": [3.3, 3.5, 5.6, 44, 570, 180000, 170000], "Si in a cycle": [0.03, 0.38, 0.57, 1.0, 1.5, 1.7, 1.7], "Ni from the precursor alone, with no sink for its carbon": [0, 0.32, 1.7, 21, 460, 180000, 170000], "the same if its residues can form solids": [0, 0.43, 2.7, 23, 500, 180000, 170000], "Ni from the precursor alone, if its residues can form solids, and its carbon graphite, with no barrier": [0, 1.9, 5.6, 45, 750, 180000, 170000], "atoms a nm² in a cycle with longer doses of Ni(CH2CHCH2)2": {"175 °C": {"times as long": [1, 10, 100], "Ni": [3.9, 8.8, 58], "Si": [0.5, 0.5, 0.5]}}, "C left in broken ligands by its first dose": [8.7, 2.9, 3.9, 4.0, 5.6, 3.9, 7.3]}, "r²SCAN+rVV10": {"outcomes": {"50 to 150 °C": "self-limited growth, off the film's composition", "175 to 225 °C": "growth, off the film's composition; the deposit rises steeply with a longer dose of Ni(CH2CHCH2)2, to several layers", "250 °C": "unlimited growth, off the film's composition, with solid C favoured; the precursor by itself deposits more if its residues can form Ni3C (which is unstable to its elements at 300 °C, and so stands for an impure film)", "275 to 650 °C": "unlimited growth, off the film's composition, with solid C favoured"}, "°C": [100, 150, 200, 250, 300, 350, 400], "Ni in a cycle": [3.4, 3.8, 7.4, 52, 390, 3000, 23000], "Si in a cycle": [0.026, 0.35, 0.58, 0.75, 1.2, 1.6, 1.8], "Ni from the precursor alone, with no sink for its carbon": [0.0054, 0.42, 0.83, 12, 260, 2900, 23000], "the same if its residues can form solids": [0.0053, 0.43, 0.97, 15, 280, 3200, 25000], "Ni from the precursor alone, if its residues can form solids, and its carbon graphite, with no barrier": [0, 1.8, 7.5, 56, 620, 5600, 170000], "atoms a nm² in a cycle with longer doses of Ni(CH2CHCH2)2": {"150 °C": {"times as long": [1, 10, 100], "Ni": [3.8, 7.8, 48], "Si": [0.35, 0.35, 0.35]}, "175 °C": {"times as long": [1, 10, 100], "Ni": [4.6, 15, 120], "Si": [0.52, 0.52, 0.52]}, "200 °C": {"times as long": [1, 10, 100], "Ni": [7.4, 43, 350], "Si": [0.58, 0.57, 0.57]}, "225 °C": {"times as long": [1, 10, 100], "Ni": [17, 130, 810], "Si": [0.64, 0.64, 0.64]}}, "C left in broken ligands by its first dose": [9.0, 8.6, 6.1, 5.7, 10, 8.8, 7.0]}, "optB88-vdW": {"outcomes": {"50 to 100 °C": "self-limited growth, off the film's composition", "125 °C": "unlimited growth, off the film's composition, with solid C favoured", "150 to 175 °C": "self-limited growth, off the film's composition", "200 to 225 °C": "growth, off the film's composition; the deposit rises steeply with a longer dose of Ni(CH2CHCH2)2, to several layers", "250 to 650 °C": "unlimited growth, off the film's composition, with solid C favoured"}, "°C": [100, 150, 200, 250, 300, 350, 400], "Ni in a cycle": [3.3, 3.4, 4.7, 71, 1400, 180000, 170000], "Si in a cycle": [0.0098, 0.21, 0.64, 1.2, 1.7, 1.8, 1.8], "Ni from the precursor alone, with no sink for its carbon": [0, 0.13, 0.018, 0.028, 950, 180000, 170000], "Ni from the precursor alone, if its residues can form solids, and its carbon graphite, with no barrier": [0, 2.5, 4.7, 73, 2000, 180000, 170000], "atoms a nm² in a cycle with longer doses of Ni(CH2CHCH2)2": {"200 °C": {"times as long": [1, 10, 100], "Ni": [4.7, 17, 130], "Si": [0.64, 0.64, 0.64]}, "225 °C": {"times as long": [1, 10, 100], "Ni": [13, 99, 720], "Si": [0.86, 0.86, 0.86]}}, "C left in broken ligands by its first dose": [8.6, 1.5, 2.4, 2.5, 6.8, 4.2, 6.0]}, "RPBE": {"outcomes": {"50 to 75 °C": "self-limited growth, off the film's composition", "100 to 400 °C": "unlimited growth, off the film's composition, with solid C favoured", "425 to 625 °C": "unlimited growth, off the film's composition", "650 °C": "unlimited growth, off the film's composition, with solid C favoured"}, "°C": [100, 150, 200, 250, 300, 350, 400], "Ni in a cycle": [9.1, 230, 4000, 35000, 130000, 170000, 170000], "Si in a cycle": [0, 0, 0, 0, 0, 0.014, 0.034], "Ni from the precursor alone, with no sink for its carbon": [8.0, 230, 4000, 35000, 130000, 170000, 170000], "Ni from the precursor alone, if its residues can form solids, and its carbon graphite, with no barrier": [8.0, 230, 4000, 35000, 130000, 180000, 170000], "atoms a nm² in a cycle with longer doses of Ni(CH2CHCH2)2": {"75 °C": {"times as long": [1, 10, 100], "Ni": [4.1, 8.9, 54]}}, "C left in broken ligands by its first dose": [6.3, 0.59, 0.0096, 0.04, 0.19, 0.79, 0.3]}, "rev-vdW-DF2, if every adsorbate crowds every other": {"50 to 75 °C": "unlimited growth, off the film's composition, with solid C favoured", "100 to 125 °C": "growth, off the film's composition; the deposit rises steeply with a longer dose of Ni(CH2CHCH2)2, to several layers", "150 to 650 °C": "unlimited growth, off the film's composition, with solid C favoured"}, "rev-vdW-DF2, if a metal atom can join or leave the film with one halogen, as at a kink": {"50 to 175 °C": "self-limited growth, off the film's composition", "200 to 225 °C": "unlimited growth, off the film's composition, with solid C favoured; the precursor by itself deposits more if its residues can form Ni3C (which is unstable to its elements at 300 °C, and so stands for an impure film)", "250 to 650 °C": "unlimited growth, off the film's composition, with solid C favoured"}}, "one_simulated_cycle": {"about": "Cycle 83 of rev-vdW-DF2's simulation at 125 °C, on each nm². Only the largest amounts are given.", "doses": [{"dose": "Ni(CH2CHCH2)2", "gases_given_off_less_taken_up": {"Ni(CH2CHCH2)2(g)": -3.4, "CH3CHCH2(g)": 3.2, "CH2CCH2(g)": 0.13, "H2(g)": 0.058}, "left_after_its_purge": {"Ni(CH2CHCH)*": 2.7, "Ni*": 2.6, "NiCl*": 2.5, "NiCl2*": 1.7, "CH2CHCH2*": 0.32, "Ni(CH2CHCH2)*": 0.13}, "change_in_solids": {"Ni(s)": 0.38}}, {"dose": "SiCl4", "gases_given_off_less_taken_up": {"CH3CHCH2(g)": 0.23, "SiCl4(g)": -0.14, "H2(g)": 0.021, "CH2CCH2(g)": 0.0075}, "left_after_its_purge": {"Ni*": 2.7, "NiCl2*": 2.4, "Ni(CH2CHCH)*": 2.3, "NiCl*": 1.6, "CH2CHCH2*": 0.36, "C2*": 0.22}, "change_in_solids": {"Ni(s)": 0.21, "Ni3Si(s)": 0.062}}, {"dose": "H2", "gases_given_off_less_taken_up": {"H2(g)": -4.4, "CH3CHCH2(g)": 2.4, "CH3CH2CH3(g)": 0.64, "HCl(g)": 0.57, "C2H6(g)": 0.19, "C2H4(g)": 0.14}, "left_after_its_purge": {"Ni*": 2.7, "NiCl*": 2.5, "NiCl2*": 1.7, "Cl*": 0.05}, "change_in_solids": {"Ni(s)": 2.4}}]}, "simulated_window_up_to_400_°C": {"rev-vdW-DF2": "none", "r²SCAN+rVV10": "none", "optB88-vdW": "none", "RPBE": "none", "agreement": "No functional has one.", "rev-vdW-DF2, if every adsorbate crowds every other": "none", "rev-vdW-DF2, if a metal atom can join or leave the film with one halogen, as at a kink": "none", "self-limited growth, without the window's other conditions": {"rev-vdW-DF2": "50 to 175 °C", "r²SCAN+rVV10": "50 to 150 °C", "optB88-vdW": "50 to 100 and 150 to 175 °C", "RPBE": "50 to 75 °C"}}}